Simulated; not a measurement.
{"material": "amorphous Hf₅₆Sc₂₅Si₁₁Al₈ oxide", "family": "amorphous high-κ oxides", "design": {"base": "Hf", "second": "Sc", "second_percent": 25, "third": "Al", "third_percent": 8, "fourth": "Si", "fourth_percent": 11, "nitrogen": 0}, "nominal_atomic_percent": {"Al": 2.82, "Hf": 19.75, "O": 64.73, "Sc": 8.82, "Si": 3.88}, "method": "The learned potential PET-MAD-S 1.6 cooled 6 melts of about 102 atoms (starting temperature 4000 to 4500 K) at 88 to 99 K/ps, with its pressure corrected to DFT's, to 45% of their starting temperature, and then to 300 K in a few ps. r²SCAN+rVV10 then relaxed each glass's atoms and volume at 0 K. Springs kept the hot anions from pairing. So fast a quench leaves more disorder than a real glass has, and the composition may really crystallise or unmix. VASP then calculated the cells in r²SCAN+rVV10 at one k-point, without spin. A cell counts as relaxed if no force is over 0.15 eV/Å. A learned potential proposes how the ions follow a strain or a field, and directions in which it slides are pinned. That can leave one cell's modulus a fifth too high. The moduli are Voigt's averages, an upper bound. Neighbours are counted within 1.32 times the cation's usual distance to its three nearest anions, and their means are over the cations. The mean bond length averages each kind of bond's median. The formation energy is from the elements' crystals and molecules, whose runs had their own cutoff and k-meshes, with no correction. The electrons' responses are plain r²SCAN's. The spectrum is of independent electrons on a finer mesh, with the empty bands raised by HSE06's shift. Tauc's line is fitted where α is 30,000 to 200,000 per cm, and no gap is given where it ends well below the cells' lowest transitions. The index is at 633 nm, from ε∞ in a finite field, with that spectrum's dispersion.", "check_against_measurements": {"summary": "Against measurements on dense films and bulk glasses of oxides and oxynitrides, this method's mean error, and its root-mean-square error in a change, were: density 1% low and 5% (45 cases); Young's modulus 18% low and 21% (29 cases); index 1% high and 3% (34 cases); dielectric constant κ 3% low and 37% (76 cases); Tauc gap 13% low and 23% (31 cases, and 1 with no value). Over amorphous materials of all sorts, they were 1% high and 2% for 50 bond lengths, and 1% high and 13% for 53 coordination numbers. No formation energy or thermal conductivity was compared.", "properties": {"density": {"bar": "met", "least_change_taken_as_resolved": "12%"}, "Young's modulus": {"bar": "missed, with an error in a change of 21% (23% among films), against a bar of 11% and 64% for predicting no change", "least_change_taken_as_resolved": "26%"}, "refractive index": {"bar": "missed, with an error in a change of 4.1% among films, against a bar of 3.5% and 19% for predicting no change", "least_change_taken_as_resolved": "7%"}, "dielectric constant κ": {"bar": "missed, with an error in a change of 37% (45% among films), against a bar of 15% and 90% for predicting no change", "least_change_taken_as_resolved": "57%"}, "Tauc gap": {"bar": "missed, with an error in a change of 23%, against a bar of 9% and 39% for predicting no change", "least_change_taken_as_resolved": "26%"}, "mean bond length": {"bar": "missed, with an error in a change of 2.7% among films, against a bar of 2% and 22% for predicting no change", "least_change_taken_as_resolved": "4%"}, "mean coordination number": {"bar": "missed, with an error in a change of 13% (15% among films), against a bar of 10% and 69% for predicting no change", "least_change_taken_as_resolved": "17%"}}}, "density_g_per_cm3": {"mean": 7.0, "standard_error": 0.071, "cells": 6}, "youngs_modulus_gpa": {"mean": 126.389, "standard_error": 5.465, "cells": 5}, "refractive_index": {"mean": 1.998, "standard_error": 0.011, "cells": 4}, "static_dielectric_constant": {"mean": 16.926, "standard_error": 0.715, "cells": 4}, "tauc_gap_ev": {"mean": 5.569, "standard_error": 0.045, "cells": 4}, "mean_coordination": {"mean": 5.838, "standard_error": 0.061, "cells": 6}, "mean_bond_length_angstrom": {"mean": 2.05, "standard_error": 0.005, "cells": 6}, "formation_energy_ev_per_atom": {"mean": -3.604, "standard_error": 0.003, "cells": 6}, "reuss_lower_bound_on_youngs_modulus_gpa": 106.305, "neighbours": {"Al": {"O": {"number": 4.611, "median_distance_angstrom": 1.809}}, "Hf": {"O": {"number": 6.258, "median_distance_angstrom": 2.098}}, "O": {"Al": {"number": 0.21, "median_distance_angstrom": 1.809}, "Hf": {"number": 1.896, "median_distance_angstrom": 2.098}, "Sc": {"number": 0.831, "median_distance_angstrom": 2.124}, "Si": {"number": 0.247, "median_distance_angstrom": 1.637}}, "Sc": {"O": {"number": 6.093, "median_distance_angstrom": 2.124}}, "Si": {"O": {"number": 4.083, "median_distance_angstrom": 1.637}}}, "spectrum": {"note": "Near and below the gap it includes the defect states that so fast a quench leaves.", "photon_energy_ev": [4.6, 5.1, 5.6, 6.1, 6.6, 7.1, 7.6, 8.1, 8.6], "epsilon_2": [0.0, 0.002, 0.049, 0.379, 1.305, 2.736, 3.963, 4.755, 5.02]}, "notes_on_the_results": {"remarks": ["Cell 3 gave no elastic constants. They came out unstable, which this method's noise can cause.", "HSE06's highest filled and lowest empty levels at Γ, which may be a defect's, lie 5.60, 5.09, 5.05, 5.28 eV apart in the cells. It puts the six levels on each side of the gap 1.21 eV further apart, on average, than r²SCAN does.", "Tauc's line is fitted to the cells' mean r²SCAN spectrum of independent electrons, raised by that much, where α is 30,000 to 200,000 cm⁻¹. α first reaches 10,000 cm⁻¹ at 5.75 eV and 100,000 cm⁻¹ at 6.40 eV.", "The cells' own indices are 1.977, 1.983, 2.021, 2.010, and those cells' mean density is 6.915 g/cm³."]}, "run_times": ["melt and quench on the learned potential PET-MAD-S 1.6 (with VASP's single points, to correct its pressure), 6 runs (102 atoms): 6,053 to 8,223 s each on 4 vCPUs (AMD EPYC).", "r²SCAN+rVV10 relaxation in VASP, 6 runs (102 atoms): 467 to 1,514 s each on 16 vCPUs (AMD EPYC, Intel Xeon).", "r²SCAN response to a field in VASP, 4 runs (102 atoms): 1,597 to 8,018 s each on 16 vCPUs (AMD EPYC, Intel Xeon).", "r²SCAN+rVV10 force constants in VASP, 4 runs (102 atoms): 983 to 1,136 s each on 16 vCPUs (AMD EPYC, Intel Xeon).", "r²SCAN+rVV10 elastic constants in VASP, 5 runs (102 atoms): 1,071 to 1,637 s each on 16 vCPUs (AMD EPYC).", "HSE06 levels in VASP, 4 runs (102 atoms): 271 to 306 s each on 16 vCPUs (AMD EPYC).", "r²SCAN optical spectrum in VASP, 4 runs (102 atoms): 584 to 1,031 s each on 16 vCPUs (AMD EPYC).", "r²SCAN+rVV10 elastic constants in VASP, with no result: 1,623 s on 16 vCPUs (AMD EPYC)."]}